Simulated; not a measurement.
{"formula": "Ba3YSb2O9", "space_group": "P-3m1", "property": "electric field gradients and quadrupole couplings", "method": {"name": "r²SCAN", "program": "dft", "known_error": "In our tests on 74 crystals, 83 quadrupole couplings of various elements lay typically 10% from the measured ones, and within 25% four times in five, though small ones can be far off."}, "notes": ["The gradients are for atoms at rest. Vzz is the tensor's principal value of largest size. A coupling is the size of eQVzz/h, for the isotope's tabulated quadrupole moment Q (Stone, IAEA, INDC(NDS)-0833, 2021). A site's number counts its element's sites in the structure's order.", "Spin–orbit coupling is left out, which can move the gradients at and beside Sb. In our tests it moved some heavy elements' by next to nothing, and Bi's in Bi₂Se₃ by over half."], "caution": "Some of these results are doubtful; see the notes after them.", "structure": {"cell": {"a": 5.985, "c": 7.308}, "sites": [["Ba", "1a", 0, 0, 0], ["Ba", "2d", "1/3", "2/3", 0.3282], ["Y", "1b", 0, 0, 0.5], ["Sb", "2d", "1/3", "2/3", 0.8324], ["O", "3e", 0.5, 0, 0], ["O", "6i", 0.1748, 0.8252, 0.6765]], "relaxed_in": "r²SCAN", "starting_structure": "a calculated one from the Alexandria database"}, "values": {"sites": {"Ba1": {"Vzz_1e21_V_per_m2": 1.27, "asymmetry": 0.0, "isotope": "137Ba", "quadrupole_coupling_size_MHz": 7.24, "highest_NQR_line_MHz": 3.62}, "Ba2": {"Vzz_1e21_V_per_m2": -0.83, "asymmetry": 0.0, "isotope": "137Ba", "quadrupole_coupling_size_MHz": 4.71, "highest_NQR_line_MHz": 2.36}, "Y": {"Vzz_1e21_V_per_m2": -1.29, "asymmetry": 0.0}, "Sb": {"Vzz_1e21_V_per_m2": -5.56, "asymmetry": 0.0, "Vzz_axis": "along c", "isotope": "121Sb", "quadrupole_coupling_size_MHz": 73.0, "highest_NQR_line_MHz": 21.9}, "O1": {"Vzz_1e21_V_per_m2": 12.8, "asymmetry": 0.0, "isotope": "17O", "quadrupole_coupling_size_MHz": 7.93, "highest_NQR_line_MHz": 2.38}, "O2": {"Vzz_1e21_V_per_m2": 6.33, "asymmetry": 0.02, "isotope": "17O", "quadrupole_coupling_size_MHz": 3.92, "highest_NQR_line_MHz": 1.17}}}, "ground_state": {"method": "r²SCAN", "program": "dft", "energy_above_hull_meV_per_atom": 62, "magnetic_order": "none"}, "notes_on_the_results": {"notes": ["By Löwdin's projections, Sb's p orbital along the axis of Vzz holds 0.62 electrons, and the two across it 0.59 each on average. These counts move charge from anions to cations, so they compare only between sites with like neighbours, and to about 0.03 electron. In our tests an imbalance of under 0.2 electron followed the gradient poorly.", "At Ba1, Ba2, Y, O1 and O2, a coarser mesh of k-points may change the gradient by up to a quarter, or by 0.04 × 10²¹ V/m² where it is small.", "The remaining notes are on the crystal's structure and ground state.", "The ground state's Fermi level lies about 1.7 eV above a gap of about 1.5 eV, with 1 electron between them for every 15 atoms.", "By the formula's charges, its Sb has a partly filled s shell, so in the real crystal those ions may split into two valences and open a gap. In our tests BaBiO₃, SrBiO₃ and BiO₂ were metals with one Bi site, but had gaps in lower forms with two."]}, "run_times": {"this_property": ["r²SCAN single point with electric field gradients, 2 runs (15 atoms): 7 s (525 k-points) and 11 s (972 k-points) on 16 vCPUs (AMD EPYC).", "r²SCAN single point (15 atoms, 525 k-points): 10 s on 16 vCPUs (AMD EPYC).", "Together these used 7.5 vCPU-minutes."]}}